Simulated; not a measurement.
{"formula": "W2NCl8", "space_group": "P-1", "property": "Bader charges", "method": {"name": "r²SCAN+U+rVV10 (U = 3 eV on W), with Bader's analysis of the density", "program": "our DFT code", "known_error": "In our tests on over 100 crystals, our DFT code's and VASP's mean charges of an element differed by 0.01 e in the median, and by about 0.3 e at most, in perchlorates, where our DFT code's match a calculation with all the electrons."}, "notes": ["Sites are numbered by element in the order of the structure's list, and are given only where an element's atoms differ by 0.05 e or more.", "A Bader charge is not an oxidation state: in a salt it's usually smaller, and in an alloy it also counts how the atoms share the space.", "Our own script averages the atoms' charges, and gives any maximum of the density on a bond between two like atoms of a non-metal or metalloid to those atoms.", "The values leave out spin–orbit coupling.", "The remaining notes are on the crystal's structure and ground state.", "r²SCAN+U+rVV10 can choose the wrong magnetic order, or give one to a crystal that really has none."], "caution": "The crystal's structure or ground state is in some doubt; see the notes after the results.", "structure": {"cell": {"a": 6.237, "b": 6.308, "c": 6.953, "alpha": 89.76, "beta": 98.73, "gamma": 97.11}, "sites": [["W", "2i", 0.0528, 0.904, 0.7678], ["N", "1a", 0, 0, 0], ["Cl", "2i", 0.1128, 0.8036, 0.4129], ["Cl", "2i", 0.218, 0.6142, 0.8758], ["Cl", "2i", 0.2803, 0.2954, 0.3115], ["Cl", "2i", 0.3791, 0.1144, 0.7767]], "relaxed_in": "r²SCAN+U+rVV10 (U = 3 eV on W)", "starting_structure": "a calculated one from the Materials Project"}, "values": {"mean_charges_e": {"W": 2.46, "N": -1.06, "Cl": -0.48}, "charges_of_unlike_sites_e": {"Cl1": -0.57, "Cl2": -0.46, "Cl3": -0.45, "Cl4": -0.45}, "mean_basin_volumes_Å3": {"W": 11.4, "N": 15.0, "Cl": 28.8}}, "ground_state": {"method": "r²SCAN+U+rVV10", "program": "our DFT code", "energy_above_hull_meV_per_atom": 40, "magnetic_order": "ferromagnetic", "kind_of_order_is_decided_in_this_method": false}, "notes_on_the_results": {"notes": ["The remaining notes are on the crystal's structure and ground state.", "The magnetic order is undecided, since the lowest states are too close to rank with confidence.", "Where a spin is spread over several atoms, as here, the gap in r²SCAN+U+rVV10 was mostly from a tenth to nearly all of HSE06's in our tests."]}, "run_times": {"this_property": ["Our DFT code, r²SCAN+U+rVV10 single point with Bader charges (11 atoms, 144 k-points, spin-polarised): 39 s on 16 vCPUs (AMD EPYC)."]}}